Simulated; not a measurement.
{"formula": "InGa7N8", "space_group": "Cm", "property": "self-trapping of a carrier as a small polaron", "of": {"carrier": "electron"}, "method": {"name": "r²SCAN supercell at one k-point, searched from several distortions in PBEsol, with the carrier's self-interaction avoided by taking its energy from an orbital of the distorted, neutral cell and its forces from a run with a twentieth of it", "program": "VASP 6.6.1, with our DFT code for the permittivities", "known_error": "In 34 cases in oxides and halides, of which only three were free holes, it agreed with measurement on whether a carrier traps itself."}, "notes": ["Only a few of the crystal's bonds and sites were distorted, so a trap elsewhere isn't ruled out.", "The remaining notes are on the crystal's structure and ground state.", "The gap in r²SCAN is typically 20 to 30% too narrow, by our tests."], "caution": "Some of these results are doubtful; see the notes after them.", "structure": {"cell": {"a": 10.509, "b": 6.455, "c": 7.669, "beta": 133.15}, "sites": [["In", "2a", 0, 0, 0], ["Ga", "2a", 0.0865, 0, 0.6668], ["Ga", "2a", 0.501, 0, 0.0054], ["Ga", "2a", 0.578, 0, 0.6665], ["Ga", "4b", 0.2498, 0.2524, 0.5026], ["Ga", "4b", 0.3363, 0.2496, 0.1729], ["N", "2a", 0.2018, 0, 0.0009], ["N", "2a", 0.2747, 0, 0.6686], ["N", "2a", 0.69, 0, 0.0039], ["N", "2a", 0.7544, 0, 0.6489], ["N", "4b", 0.0246, 0.2636, 0.1807], ["N", "4b", 0.4376, 0.2522, 0.5038]], "relaxed_in": "r²SCAN", "starting_structure": "an ordered model of a disordered alloy, made by putting other elements into a structure from the Materials Project or the Crystallography Open Database and relaxing it with the learned potential PET-OMat"}, "values": {"trapping_energy_eV": 0.0}, "ground_state": {"method": "r²SCAN", "program": "our DFT code", "energy_above_hull_meV_per_atom": 30, "magnetic_order": "none"}, "notes_on_the_results": {"notes": ["The supercell has 64 atoms, and its images lie 10.0 Å apart. In that cell, at one mean-value k-point, away from Γ, VASP relaxed four starting distortions with PBEsol, in which none bound the electron, and then the likeliest of them with r²SCAN. In r²SCAN, at that k-point, the undistorted cell's lowest empty orbital is 64% on N, 31% on Ga and 5% on In, counting only what lies within spheres about the atoms, which would miss much of it if it is s-like.", "No self-trapped electron was found. From the likeliest starting structure it spread too far to count as localised in both functionals, even when the forces that it exerts on the atoms were artificially increased. So the trapping energy is given as 0. A large polaron, wider than the cell, isn't ruled out.", "A starting distortion around a single atom was calculated for Ga, and for no other element. A lower state may have been missed, since the starting structures covered three of the five sites of Ga."]}, "run_times": {"this_property": ["Our DFT code, r²SCAN single point (16 atoms, 45 k-points): 10 s on 4 vCPUs (AMD EPYC).", "Our DFT code, r²SCAN DFPT Γ-point phonons, permittivity and Born charges with their ground state (16 atoms, 96 k-points, 336-point k-mesh for the density and further k-points of its own for the field's response): 2.1 min on 16 vCPUs (AMD EPYC)."]}}